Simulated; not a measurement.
{"formula": "BaCo2P2", "space_group": "P3_221", "property": "refractive index and optical absorption", "method": {"name": "r²SCAN by independent particles, moved to HSE06's gap, without excitons, local fields, phonons or spin–orbit coupling", "program": "dft"}, "notes": ["The onsets share the error of HSE06's gap. In our tests on eight compounds of Cr, Fe, Co or Ni without moments, HSE06's gap was always wider than the measured one, by 0.5 to 2.3 eV, about as much as it lay above plain r²SCAN's.", "Coordinates of k are in the reciprocal axes of the conventional cell.", "The remaining notes are on the crystal's structure and ground state.", "r²SCAN puts the magnetic metals Cr, Fe and Co too low in energy beside many of their compounds, so one that has been made can seem unstable, most of all where that element is among its competing phases."], "caution": "Some of these results are doubtful; see the notes after them.", "structure": {"cell": {"a": 6.596, "c": 6.944}, "sites": [["Ba", "3a", 0.4055, 0, "2/3"], ["Co", "3a", 0.8822, 0, "2/3"], ["Co", "3b", 0.4871, 0, "1/6"], ["P", "6c", 0.1317, 0.7943, 0.0429]], "relaxed_in": "r²SCAN", "starting_structure": "a guess, made by putting other elements into a known structure and scaling its cell"}, "values": {"refractive_index_at_long_wavelengths": 6.37, "electronic_permittivity": 40.6, "refractive_index_at_589_nm": 3.05, "refractive_index_at_589_nm_by_polarisation": {"across c": 3.08, "along c": 3.0}, "birefringence_at_long_wavelengths": 0.165, "birefringence_at_589_nm": 0.075, "abbe_number": null, "onset_of_direct_absorption_at_1_per_μm_eV": 0.71, "onset_above_band_gap_eV": 0.11, "onset_of_direct_absorption_at_10_per_μm_eV": 0.72, "direct_absorption_at_589_nm_per_μm": 85, "efficiency_of_an_ideal_solar_cell_0.5_μm_thick_by_direct_absorption_percent": 18.6}, "ground_state": {"method": "r²SCAN", "program": "dft", "energy_above_hull_meV_per_atom": 236, "magnetic_order": "none"}, "notes_on_the_results": {"notes": ["The shift to HSE06's gap, of 0.44 eV, is probably set by d or f levels. It would then be false for the other transitions, and this spectrum far from the real one.", "Every transition is moved up by 0.44 eV, which makes the least direct gap 0.71 eV, as in HSE06. The band gap in HSE06 is 0.61 eV, and without phonons nothing is absorbed between the two.", "The transition across r²SCAN's least direct gap, at a point near k = (0.18, 0, 0.1), is weak: its Kane energy 2|p|²/m is 0.34 eV, as a mean over polarisations (0.23 across c and 0.57 along c). No transition at that point up to 3.0 eV higher has a mean Kane energy of 1 eV. But absorption is strong just above that gap, so the transition across the least direct gap doesn't describe the edge.", "Up to 8 eV, the mean ε₂, smoothed by 0.1 eV, has peaks of 59 at 1.1 eV and 7.5 at 4.5 eV.", "Light of 589 nm lies above the direct gap, so the index there is the real part of a complex one, which we haven't tested and which can change fast with the wavelength. The mean index doesn't rise from 656 nm to 486, where it is 3.94 and 2.22, so it has no Abbe number.", "Sunlight (AM1.5G) offers 62.0 mA/cm² above the band gap of 0.61 eV, of which a film 500 nm thick on a mirror, with no reflection at its front, absorbs 60.0 by direct transitions. With only the radiative loss of a perfect absorber with that gap, a film's efficiency would be 18.6%. That is as uncertain as the absorption near the edge.", "The shift exceeds the gap that it corrects, so the strength of the absorption near the edge is uncertain.", "Spin–orbit coupling, which is left out, narrows the least direct gap by 0.09 eV, and may move the onsets by as much.", "If this gap lies between the filled and the empty d levels of Co, HSE06 may overstate it, since in pyrite it sets such levels over 1 eV farther apart than GW does (Zhang and Jiang, 2021, Front. Chem. 9, 747972). The onsets would then be too high, and the index too low.", "The remaining notes are on the crystal's structure and ground state.", "The crystal lies 236 meV per atom above another structure of this formula, one built by analogy with a form of BaNi₂P₂, in space group I4/mmm.", "In r²SCAN, a gap as narrow as this crystal's is often half the real one, or less."], "on_the_method": {"known_error": "In our test on pyrite, in which so large a shift was set by d levels, this method put the edge of absorption over 1 eV too high."}}, "run_times": {"this_property": ["HSE06 single point with band energies, 3 runs (15 atoms, 4×4×4 k-mesh): from 2.1 min (bands at 14 k-points) to 3.4 min (bands at 8 k-points) on 16 vCPUs (Intel Xeon), summing to 8.2 min.", "r²SCAN single point with independent-particle optics (15 atoms, 135 k-points, 179 bands, k·p interpolation between the k-points): 3.2 min on 4 vCPUs (Intel Xeon).", "r²SCAN single point with independent-particle optics (15 atoms, 135 k-points, 1 k-point for the optics, 64 empty bands): 89 s on 4 vCPUs (Intel Xeon).", "Together these used 2.5 vCPU-hours."]}}